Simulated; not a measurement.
{"property": "core-level binding energies and their shifts (XPS)", "surface": "bare TiN(100)", "species": "SiMe3(OEt) (ethoxytrimethylsilane), adsorbed whole. Its O is bonded to 1 Ti of the surface.", "structure_from": "r²SCAN+rVV10 in our DFT code relaxed it, after a search with a learned potential. It's the lowest structure found in which the adsorbate stays whole, and its reactions, which may lead lower, weren't searched for. In that functional it lies at -1.07 eV from the clean slab and the free adsorbate.", "series": ["Core levels after adsorption of trimethylsilyl compounds, Me3SiX, on bare TiN(100), changing the group X", "Core levels after adsorption of SiMe3(OEt) on the metals, nitrides and oxides that meet in selective deposition, changing the surface"], "slab": "The slab was cut from the bulk crystal, with 4 atomic layers. The lowest 2 are held at the bulk's places. Here its cell has 52 Ti, 52 N, Si, 5 C, 14 H and O in all, on 1.16 nm², which makes 0.86 of the added species per nm².", "definition": "A binding energy is the energy that takes one electron out of that atom's core shell, with the other electrons relaxed and the nuclei held, as in the main line of an X-ray photoelectron spectrum (XPS). It counts from the Fermi level. For a shift from a gas, the clean face's work function is added. A shift is this line less the other, so that a positive one is a higher binding energy. Its initial-state part is the change in the depth of the shell's Kohn–Sham level without a hole, and its final-state part is the rest, which is negative where the hole is better screened. Satellites, multiplets and vibrations are left out.", "method": "Plane-wave PAW DFT in VASP 6.6.1, in r²SCAN, RPBE and PBEsol, all on that one structure, with a cutoff of 450 eV, real-space projectors, Gaussian smearing of 0.15 eV, a Γ-centred 3×3 mesh, and the Coulomb kernel cut off across the vacuum. The PAW files are Ti_sv, N_GW, Si_GW, C, H and O. Each energy is the difference of two self-consistent total energies, with and without the hole (ΔSCF). The hole is spherical and has no spin, and the rest of the core is frozen. The runs have no spin. The electron goes to the Fermi level. Our own classical correction, for a charge and its mirror image with the calculated dipole, takes out the repulsion of the hole's periodic images. Charges are Bader's, from critic2, and count the hole's own. They're only a rough guide to a shift, since a hole makes its atom's basin swell, and the border between two atoms of one element moves easily. So a species' gain of Bader electrons overstates what the hole draws from the slab, most of all where its atom is bonded to the surface. A bond here is a distance within about 0.4 Å of the sum of two covalent radii.", "scale": "The calculation gives only differences, so each functional is made to match one measured line of each element, which no shift depends on: Si 2p3/2 at 107.1 eV in SiH4 gas (our estimate from the 107.3 eV that Ozaki et al., 2016 give for Si 2p, which we take for the doublet's centre); O 1s at 539.9 eV in H2O gas (as given by Ozaki et al., 2016); C 1s at 290.84 eV in CH4 gas (as given by Wang and Chong, 2025); Ti 2p3/2 at 453.8 eV from the Fermi level in titanium (as given by the X-Ray Data Booklet); N 1s at 405.52 eV in NH3 gas (as given by Jana and Herbert, 2023).", "known_errors": "Our lab check was on faces of metals, clean and with atoms or small molecules. r²SCAN missed 19 measured shifts of the substrate's own top atoms by 0.07 eV on average, or 20% of their mean size (RPBE by 0.06 eV and PBEsol by 0.06 eV), and by 0.1 at most, and had the right sign in 15 of the 15 of 0.2 eV or more. It missed 34 binding energies by 0.20 eV on average, or 0.05% (RPBE by 0.26 eV and PBEsol by 0.27 eV), and by 0.7 at most. In a change of those from one species or surface to another it missed by 0.29 eV, or 23% of the changes' mean size. That met our own marks. It had no case like this one, with such a species on this sort of substrate, so these values' errors may be larger. The scale of Ti is set in a metallic crystal, and carries over to other materials less well. On such scales r²SCAN's binding energies of gases were off from measurements by -0.1 to +0.1 eV for Sn, -1.2 to -0.3 eV for Ti, -1.1 to -0.3 eV for Cr, +0.3 to +0.4 eV for Fe and +0.2 to +0.9 eV for Co (at most 0.3%), and no other element was tested. A distance between such a line and another element's has that error too, and shifts between like compounds should be surer. On the molecules by which we chose the PAW files, r²SCAN's shifts differed on average from those of all-electron PySCF, whose whole core relaxes, by 0.18 eV for Si (7%; 6 molecules; 0.11 eV in the final-state part alone), 0.03 eV for O (2%; 8 molecules; 0.05 eV in the final-state part alone), 0.05 eV for C (1%; 10 molecules; 0.03 eV in the final-state part alone), 0.09 eV for Ti (3%; 3 molecules; 0.10 eV in the final-state part alone) and 0.04 eV for N (1%; 8 molecules; 0.02 eV in the final-state part alone). In tests on Al, Cu or Ru, a line moved by 0.02 eV on average and 0.07 at most with the holes twice as far apart, at the same coverage (6 holes, in PBEsol); by 0.01 eV on average and 0.02 at most with a finer k-mesh (6 holes, in PBEsol); by 0.04 eV on average and 0.14 at most with a cutoff of 600 eV and exact projectors (6 holes, in r²SCAN). At the top of a tall species the holes' distance moved one by 0.11 eV. No thicker slab of a metal was tested. No shift of a surface species from a free molecule was checked against measurements, and such a one also has the error of the face's vacuum level. The lines are for this coverage, and include the field of the species in the other cells. In three PBEsol tests outside metals, a quarter of the coverage moved a line by 0.14 to 0.37 eV, or 14 to 27% of the species' change to the vacuum level. A line also depends on its structure: bonds 0.02 Å shorter moved one molecule's Hf 4f by 0.22 eV.", "substrate": {"about": "Its own lines are of a hole in a supercell of 128 atoms of the bulk crystal, at the slab's calculated lattice. The scales' crystals have lattices of their own, so even a pure metal's line can differ a little from the one that sets its scale.", "binding_energy_eV": {"Ti 2p3/2": {"r²SCAN": 454.73, "RPBE": 454.75, "PBEsol": 454.76}, "N 1s": {"r²SCAN": 397.22, "RPBE": 397.22, "PBEsol": 397.43}}, "clean_face's_work_function_eV": {"r²SCAN": 2.71, "RPBE": 2.63, "PBEsol": 2.91}, "work_function_with_the_species_in_r²SCAN_eV": 2.03}, "lines": [{"line": "Si 2p3/2", "atom": "Si1", "which_is": "Si in SiMe3(OEt), bonded to O and 3 C", "atoms_like_it_with_itself": 1, "bond_lengths_ang": {"O": [1.69], "C": [1.86, 1.86, 1.87]}, "height_over_the_clean_face's_outermost_heavy_atom_ang": 3.3, "doubt": "With a hole in every cell the work function is under 2 eV, so the species probably draws too many electrons. In one such test, putting the holes twice as far apart cut those by 30%, and the line by 0.11 eV.", "binding_energy_eV": {"r²SCAN": 102.92, "RPBE": 102.72, "PBEsol": 102.64}, "shifts": [{"from": "free SiMe3(OEt)'s Si bonded to O and 3 C", "eV": {"r²SCAN": -0.61, "RPBE": -0.81, "PBEsol": -0.69}, "initial-state_part_in_r²SCAN_eV": 1.03, "final-state_part_in_r²SCAN_eV": -1.64}], "in_r²SCAN": {"bader_charge_without_and_with_the_hole_e": [2.89, 2.15], "species'_gain_of_bader_electrons_with_the_hole": 0.55, "correction_for_the_hole's_images_already_included_eV": -0.05}}, {"line": "O 1s", "atom": "O2", "which_is": "O in SiMe3(OEt), bonded to C and Si, and to Ti of the surface", "atoms_like_it_with_itself": 1, "bond_lengths_ang": {"C": [1.44], "Si": [1.69], "surface Ti": [2.4]}, "height_over_the_clean_face's_outermost_heavy_atom_ang": 2.3, "doubt": "With a hole in every cell the work function is under 2 eV, so the species probably draws too many electrons. In one such test, putting the holes twice as far apart cut those by 30%, and the line by 0.11 eV.", "binding_energy_eV": {"r²SCAN": 534.07, "RPBE": 533.86, "PBEsol": 533.91}, "shifts": [{"from": "free SiMe3(OEt)'s O bonded to C and Si", "eV": {"r²SCAN": -0.56, "RPBE": -0.75, "PBEsol": -0.62}, "initial-state_part_in_r²SCAN_eV": 1.39, "final-state_part_in_r²SCAN_eV": -1.95}], "in_r²SCAN": {"bader_charge_without_and_with_the_hole_e": [-1.39, -0.83], "species'_gain_of_bader_electrons_with_the_hole": 0.43, "correction_for_the_hole's_images_already_included_eV": -0.04}}, {"line": "C 1s", "atom": "C3", "which_is": "C in SiMe3(OEt), bonded to 3 H and Si", "atoms_like_it_with_itself": 3, "bond_lengths_ang": {"H": [1.09, 1.1, 1.1], "Si": [1.86]}, "height_over_the_clean_face's_outermost_heavy_atom_ang": 2.8, "doubt": "With a hole in every cell the work function is under 2 eV, so the species probably draws too many electrons. In one such test, putting the holes twice as far apart cut those by 30%, and the line by 0.11 eV.", "binding_energy_eV": {"r²SCAN": 285.73, "RPBE": 285.62, "PBEsol": 285.58}, "shifts": [{"from": "free SiMe3(OEt)'s C bonded to 3 H and Si", "eV": {"r²SCAN": -1.32, "RPBE": -1.48, "PBEsol": -1.33}, "initial-state_part_in_r²SCAN_eV": 0.79, "final-state_part_in_r²SCAN_eV": -2.11}], "in_r²SCAN": {"bader_charge_without_and_with_the_hole_e": [-0.71, -1.5], "species'_gain_of_bader_electrons_with_the_hole": 0.52, "range_of_the_like_atoms'_initial-state_shifts_from_this_one_eV": [-0.06, 0.03], "correction_for_the_hole's_images_already_included_eV": -0.01}}, {"line": "C 1s", "atom": "C4", "which_is": "C in SiMe3(OEt), bonded to 2 H, O and C", "atoms_like_it_with_itself": 1, "bond_lengths_ang": {"H": [1.09, 1.1], "O": [1.44], "C": [1.51]}, "height_over_the_clean_face's_outermost_heavy_atom_ang": 2.9, "doubt": "With a hole in every cell the work function is under 2 eV, so the species probably draws too many electrons. In one such test, putting the holes twice as far apart cut those by 30%, and the line by 0.11 eV.", "binding_energy_eV": {"r²SCAN": 288.04, "RPBE": 287.83, "PBEsol": 287.77}, "shifts": [{"from": "free SiMe3(OEt)'s C bonded to 2 H, O and C", "eV": {"r²SCAN": -1.29, "RPBE": -1.46, "PBEsol": -1.34}, "initial-state_part_in_r²SCAN_eV": 0.89, "final-state_part_in_r²SCAN_eV": -2.18}], "in_r²SCAN": {"bader_charge_without_and_with_the_hole_e": [0.52, -0.61], "species'_gain_of_bader_electrons_with_the_hole": 0.58, "correction_for_the_hole's_images_already_included_eV": -0.02}}, {"line": "C 1s", "atom": "C5", "which_is": "C in SiMe3(OEt), bonded to 3 H and C", "atoms_like_it_with_itself": 1, "bond_lengths_ang": {"H": [1.09, 1.09, 1.09], "C": [1.51]}, "height_over_the_clean_face's_outermost_heavy_atom_ang": 3.3, "doubt": "With a hole in every cell the work function is under 2 eV, so the species probably draws too many electrons. In one such test, putting the holes twice as far apart cut those by 30%, and the line by 0.11 eV.", "binding_energy_eV": {"r²SCAN": 286.46, "RPBE": 286.32, "PBEsol": 286.26}, "shifts": [{"from": "free SiMe3(OEt)'s C bonded to 3 H and C", "eV": {"r²SCAN": -1.35, "RPBE": -1.53, "PBEsol": -1.37}, "initial-state_part_in_r²SCAN_eV": 0.72, "final-state_part_in_r²SCAN_eV": -2.07}], "in_r²SCAN": {"bader_charge_without_and_with_the_hole_e": [0.02, -1.18], "species'_gain_of_bader_electrons_with_the_hole": 0.62, "correction_for_the_hole's_images_already_included_eV": -0.01}}, {"line": "Ti 2p3/2", "atom": "Ti6", "which_is": "surface Ti bonded to 5 N, and to O of the species", "atoms_like_it_with_itself": 1, "bond_lengths_ang": {"N": [2.06, 2.12, 2.12, 2.12, 2.13], "species O": [2.4]}, "height_over_the_clean_face's_outermost_heavy_atom_ang": -0.1, "binding_energy_eV": {"r²SCAN": 454.92, "RPBE": 454.91, "PBEsol": 454.92}, "shifts": [{"from": "the substrate's own line", "eV": {"r²SCAN": 0.19, "RPBE": 0.15, "PBEsol": 0.16}, "initial-state_part_in_r²SCAN_eV": 0.31, "final-state_part_in_r²SCAN_eV": -0.12}], "in_r²SCAN": {"bader_charge_without_and_with_the_hole_e": [1.86, 1.49], "correction_for_the_hole's_images_already_included_eV": 0.0}}], "agreement_of_the_functionals": {"shifts_whose_sign_they_agree_on": 6, "shifts_whose_sign_they_disagree_on": 0, "their_mean_span": "0.16 eV, or 18% of the shifts' mean size"}, "clean_face's_top_atoms'_binding_energies_in_r²SCAN_eV": ["Ti bonded to 5 N, 0.2 Å deep: 454.80", "Ti bonded to 6 N, 2.2 Å deep: 454.55"], "structure": {"about": "In Å, with z along the outward normal. The atoms with lines are numbered, and the rest of the species and the slab's nearest atoms follow.", "cell_ang": [[10.77, 0.0, 0.0], [0.0, 10.77, 0.0], [0.0, 0.0, 23.0]], "atoms": ["Si1 0.00 0.00 0.00", "O2 -1.23 -0.58 -1.00", "C3 0.46 1.71 -0.57", "C4 -2.08 -1.61 -0.44", "C5 -3.41 -1.05 0.01", "Ti6 -1.20 -0.49 -3.40", "H 0.68 2.36 0.28", "H 1.34 1.73 -1.21", "H -0.40 2.16 -1.10", "C 1.42 -1.21 -0.01", "H 1.97 -1.18 -0.95", "H 1.07 -2.23 0.15", "H 2.13 -0.98 0.79", "C -0.65 0.16 1.75", "H -1.45 0.90 1.81", "H -1.01 -0.77 2.18", "H 0.17 0.52 2.38", "H -3.29 -0.34 0.83", "H -3.89 -0.54 -0.83", "H -4.06 -1.86 0.35", "H -1.56 -2.10 0.40", "H -2.20 -2.38 -1.21", "N -1.20 -0.49 -5.46", "N 0.88 -0.08 -3.34", "N -3.28 -0.90 -3.35", "N -1.62 1.59 -3.34", "N -0.78 -2.57 -3.35", "Ti 0.46 2.00 -3.47", "Ti -2.86 -2.98 -3.50", "N 2.54 2.41 -3.34", "Ti 1.29 -2.15 -3.49", "N 3.36 -1.73 -3.33", "Ti 0.86 -0.07 -5.48", "Ti -3.26 -0.90 -5.49", "Ti -1.60 1.57 -5.48", "Ti -0.79 -2.54 -5.49", "N 0.04 4.07 -3.33", "Ti -3.69 1.17 -3.49", "Ti 2.95 0.34 -3.50", "Ti -5.34 -1.32 -3.49", "Ti -2.03 3.66 -3.49", "N 5.02 0.75 -3.33", "N -2.44 5.73 -3.33"]}, "run_times": ["the ground state of a slab in VASP, in PBEsol and then RPBE and then r²SCAN (125 atoms): 4,192 s on 16 vCPUs (AMD EPYC).", "a core hole of a slab in VASP, in PBEsol and then RPBE and then r²SCAN, 6 runs (125 atoms): 2,798 to 5,230 s each on 16 vCPUs (AMD EPYC, Intel Xeon)."]}